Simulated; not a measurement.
{"formula": "Rb3NaZn2H8", "space_group": "P-3m1", "property": "spin–orbit splittings at the band edges", "method": {"name": "r²SCAN with spin–orbit coupling", "program": "dft", "known_error": "In our tests on 11 semiconductors with no atom heavier than tellurium, r²SCAN's split-off energies were typically 5% under the measured ones (in Carrier and Wei, arXiv:cond-mat/0403409), while its gaps are usually too narrow, and its spin splittings have had only one test against measurement (Sakano et al., arXiv:1205.3005)."}, "notes": ["The bands, and so the gap, were made self-consistent with spin–orbit coupling, with no atom moved.", "The crystal has an inversion, which with time reversal keeps every level twofold, so no band's spins are split.", "Coordinates of k are in the reciprocal axes of the conventional cell.", "The remaining notes are on the crystal's structure and ground state.", "The gap in r²SCAN is typically 20 to 30% too narrow, by our tests."], "values": {"r²SCAN_gap_without_the_coupling_eV": 4.36, "r²SCAN_gap_with_the_coupling_eV": 4.36, "valence_top_at": "near k = (0.04, 0, 0)", "conduction_bottom_at": "near k = (0, 0, 0.12)", "valence_spin_splitting_meV": 0, "valence_spin_splitting_coefficient_α_eV_Å": 0, "conduction_spin_splitting_meV": 0, "conduction_spin_splitting_coefficient_α_eV_Å": 0}, "structure": {"cell": {"a": 5.925, "c": 7.83}, "sites": [["Rb", "1a", 0, 0, 0], ["Rb", "2d", "1/3", "2/3", 0.3165], ["Na", "1b", 0, 0, 0.5], ["Zn", "2d", "1/3", "2/3", 0.7556], ["H", "2d", "1/3", "2/3", 0.9609], ["H", "6i", 0.183, 0.817, 0.676]], "relaxed_in": "r²SCAN", "starting_structure": "a calculated one, made by putting other elements into a structure from the Materials Project or the Crystallography Open Database and relaxing it with the learned potential PET-OMat"}, "ground_state": {"method": "r²SCAN", "program": "dft", "energy_above_hull_meV_per_atom": 1, "magnetic_order": "none"}, "notes_on_the_results": {"notes": ["Without the coupling, neither edge is a threefold level that lies clear of the other bands, so no split-off energy is given."]}, "run_times": {"this_property": ["r²SCAN+SOC single point with band energies (14 atoms, 48 k-points, with a search for the band edges over many further k-points): 4 s on 16 vCPUs (AMD EPYC)."]}}